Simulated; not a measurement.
{"material": "amorphous Pr₀.₉Sc₀.₁O₁.₅ on GaN", "family": "amorphous insulators on GaN and silicon carbide", "design": {"channel": "GaN", "host": "Pr", "guest": "Sc", "share": 0.1, "nitrogen": 0}, "what": "one cell of amorphous Pr₀.₉Sc₀.₁O₁.₅", "formula": "Pr34Sc4O57", "method": "Quenched from the melt with the learned potential PET-MAD, which also gave the vibrations, and relaxed with its cell in r²SCAN (our DFT code). The gap with vibrations is from one snapshot, so its difference from the gap at rest is noisy. A gap is at Γ. It passes over one filled level for every 20 anions, and up to as many empty ones that are spread over fewer than ten atoms. The optical permittivity is from r²SCAN in VASP.", "check_against_measurements": {"summary": "Barriers for holes were compared with 18 photoemission values from three groups, mostly of simple oxides on GaN. A change of insulator within one group's values was 0.63 eV off, against 1.03 eV for predicting no change, but among the metal oxides alone it was hardly better than predicting no change. Barriers for electrons failed the same check (1.6 eV off, no better than no change), and oxynitrides, the interface's own dipole and the other properties are unchecked.", "properties": {"barrier for holes": {"bar": "missed, with an error in a change of 0.63 eV, where 0.5 was allowed and predicting no change gives 1.03", "least_change_taken_as_resolved": "0.65 eV"}}, "failed": {"barrier for electrons": "an error in a change of 1.63 eV, against a bar of 0.50 and 1.60 for predicting no change"}}, "known_limit": "Against 12 measured cases on GaN and SiC, ten of this method's conduction edges were within about 0.8 eV, as often high as low. MgO's was about 3 eV too low, and that of an oxide of Al and Ti 1.5 eV too high. So a change in the barrier for electrons between insulators was no better than predicting none. Where our DFT code holds a lanthanide's 4f shell in the core, it uses pslibrary's PAW files with an added f projector. That projector was set by agreement with VASP, so a repeat in VASP isn't wholly independent.", "caveats": ["The learned potential treated Pr as La. DFT has Pr with its 4f shell in the core, so the edges leave out any 4f levels.", "By our own rule, a cell is partly crystallised if its cations' strongest Bragg peak is over half a perfect crystal's. Glassy ones have 0.15 to 0.4 of it, and some lie between.", "The hybrid's gaps of these glasses can miss those of real films by about 2 eV either way. Silica's is 9.9 eV against a measured 8.9 (Afanas'ev and Stesmans, 2000), and MgO's barriers on GaN are 2.3 eV for holes and 0.1 for electrons, against a measured 1.2 and 2.8 (Supardan and colleagues, 2019)."], "quench_ps": 13.8, "partly_crystallised": false, "density_g_cm3": 5.797, "optical_permittivity_zz": 3.984, "gap_ev": {"r2scan": 3.543, "hse06": 4.476, "dielectric_dependent_pbe0": 5.221, "dielectric_dependent_pbe0_with_vibrations": 4.99}, "cations": {"Pr": {"anions_around": 6.029, "median_bond_angstrom": 2.415}, "Sc": {"anions_around": 4.75, "median_bond_angstrom": 2.048}}, "largest_force_left_ev_angstrom": 0.037, "structure_from_learned_potential": {"lattice_angstrom": [[11.91, 0.0, 0.0], [0.0, 11.91, 0.0], [0.0, 0.0, 11.91]], "sites_fractional": [["O", 0.4306, 0.7537, 0.3176], ["Pr", 0.1841, 0.9304, 0.5348], ["Sc", 0.6234, 0.5873, 0.9319], ["O", 0.0312, 0.0496, 0.5231], ["Pr", 0.881, 0.9143, 0.5292], ["Pr", 0.7211, 0.6708, 0.6605], ["O", 0.5279, 0.2123, 0.1418], ["O", 0.1574, 0.4467, 0.0059], ["O", 0.8327, 0.9831, 0.0464], ["O", 0.0261, 0.5609, 0.3752], ["Pr", 0.9182, 0.8992, 0.8565], ["O", 0.7926, 0.4656, 0.4066], ["Pr", 0.6126, 0.401, 0.4416], ["O", 0.2199, 0.0553, 0.6802], ["Pr", 0.0376, 0.6896, 0.669], ["Pr", 0.9588, 0.4453, 0.9888], ["Pr", 0.6539, 0.8521, 0.0561], ["O", 0.8648, 0.0382, 0.3564], ["Pr", 0.6469, 0.3599, 0.094], ["O", 0.2525, 0.7507, 0.5719], ["Pr", 0.4501, 0.1079, 0.5182], ["Pr", 0.6787, 0.1145, 0.7686], ["O", 0.3172, 0.4909, 0.8015], ["O", 0.1973, 0.8607, 0.3296], ["O", 0.7146, 0.8878, 0.2434], ["O", 0.0887, 0.7884, 0.9515], ["O", 0.3371, 0.7497, 0.8187], ["O", 0.878, 0.5345, 0.6505], ["Sc", 0.3247, 0.1586, 0.7627], ["O", 0.3808, 0.0092, 0.8329], ["Pr", 0.7854, 0.393, 0.7777], ["O", 0.5222, 0.9676, 0.1412], ["O", 0.0738, 0.8739, 0.7178], ["O", 0.5345, 0.7438, 0.6089], ["O", 0.1634, 0.527, 0.5869], ["O", 0.2276, 0.6578, 0.1448], ["O", 0.6502, 0.7439, 0.8599], ["O", 0.4558, 0.2296, 0.8564], ["Pr", 0.6442, 0.0871, 0.2661], ["Pr", 0.0591, 0.1325, 0.352], ["Pr", 0.1284, 0.1372, 0.0368], ["Pr", 0.4489, 0.0804, 0.0036], ["O", 0.3652, 0.2569, 0.6289], ["O", 0.864, 0.7875, 0.7022], ["O", 0.5545, 0.4403, 0.264], ["Pr", 0.2151, 0.6313, 0.9407], ["O", 0.0394, 0.0287, 0.189], ["Pr", 0.3391, 0.362, 0.9724], ["Pr", 0.3813, 0.2719, 0.255], ["O", 0.6593, 0.293, 0.663], ["O", 0.1655, 0.3036, 0.3208], ["O", 0.3038, 0.2011, 0.0917], ["O", 0.5866, 0.6647, 0.0846], ["O", 0.0624, 0.5691, 0.8334], ["O", 0.0868, 0.2997, 0.5741], ["Pr", 0.2597, 0.3797, 0.4944], ["Pr", 0.8654, 0.6306, 0.293], ["O", 0.7613, 0.7495, 0.4736], ["O", 0.4559, 0.4685, 0.5542], ["O", 0.2884, 0.0849, 0.392], ["Pr", 0.1181, 0.8341, 0.142], ["O", 0.6305, 0.5255, 0.7627], ["O", 0.8559, 0.0371, 0.7201], ["O", 0.566, 0.0112, 0.6458], ["Sc", 0.8764, 0.9456, 0.217], ["Pr", 0.4937, 0.3842, 0.7352], ["Pr", 0.3597, 0.9371, 0.2618], ["O", 0.7605, 0.4895, 0.9611], ["Sc", 0.8391, 0.1595, 0.0336], ["O", 0.9451, 0.7934, 0.2239], ["O", 0.9626, 0.32, 0.79], ["O", 0.2865, 0.5183, 0.3585], ["Pr", 0.1471, 0.4717, 0.2112], ["O", 0.2586, 0.9614, 0.0601], ["Pr", 0.3706, 0.6312, 0.6536], ["O", 0.5183, 0.4536, 0.9684], ["Pr", 0.2128, 0.9127, 0.8486], ["O", 0.515, 0.9822, 0.3845], ["O", 0.3392, 0.4268, 0.1531], ["O", 0.6079, 0.986, 0.9043], ["O", 0.5409, 0.2241, 0.3928], ["Pr", 0.0336, 0.1403, 0.7073], ["Pr", 0.957, 0.4375, 0.5064], ["Pr", 0.5851, 0.8081, 0.4203], ["Pr", 0.1856, 0.6796, 0.4034], ["O", 0.9558, 0.5284, 0.1557], ["Pr", 0.4352, 0.5927, 0.203], ["O", 0.2067, 0.2372, 0.8498], ["O", 0.7599, 0.2104, 0.1662], ["O", 0.7421, 0.2387, 0.9212], ["O", 0.9745, 0.2566, 0.0512], ["Pr", 0.5112, 0.8672, 0.7738], ["O", 0.0271, 0.7948, 0.4987], ["Pr", 0.1357, 0.4068, 0.7542], ["O", 0.0474, 0.0414, 0.8874]]}, "structure_after_r2scan": {"lattice_angstrom": [[11.959, 0.033, 0.525], [0.033, 11.823, 0.381], [0.525, 0.381, 11.953]], "sites_fractional": [["O", 0.4528, 0.7281, 0.3177], ["Pr", 0.1826, 0.9327, 0.54], ["Sc", 0.6231, 0.5925, 0.9406], ["O", 0.0312, 0.0585, 0.5202], ["Pr", 0.8868, 0.9169, 0.5394], ["Pr", 0.7232, 0.6736, 0.6675], ["O", 0.5066, 0.2034, 0.134], ["O", 0.1544, 0.4454, 0.0224], ["O", 0.822, 0.9748, 0.03], ["O", 0.0358, 0.5492, 0.4036], ["Pr", 0.9222, 0.9033, 0.8579], ["O", 0.7913, 0.4561, 0.4325], ["Pr", 0.6118, 0.389, 0.4387], ["O", 0.2455, 0.0649, 0.6616], ["Pr", 0.0244, 0.6838, 0.6845], ["Pr", 0.9518, 0.4642, 0.0162], ["Pr", 0.6445, 0.8601, 0.0549], ["O", 0.8818, 0.0079, 0.3593], ["Pr", 0.6337, 0.3514, 0.0986], ["O", 0.3038, 0.7827, 0.5162], ["Pr", 0.4421, 0.0916, 0.5267], ["Pr", 0.683, 0.1175, 0.7626], ["O", 0.3195, 0.4918, 0.8042], ["O", 0.1746, 0.8787, 0.3157], ["O", 0.6994, 0.8955, 0.2421], ["O", 0.0886, 0.7867, 0.948], ["O", 0.3348, 0.7591, 0.8078], ["O", 0.8848, 0.5435, 0.6558], ["Sc", 0.3324, 0.1722, 0.7584], ["O", 0.3845, 0.0198, 0.8216], ["Pr", 0.7876, 0.3918, 0.7992], ["O", 0.4974, 0.9628, 0.1461], ["O", 0.0818, 0.8735, 0.7144], ["O", 0.5472, 0.7515, 0.6135], ["O", 0.1964, 0.5622, 0.6024], ["O", 0.2299, 0.6634, 0.137], ["O", 0.6473, 0.7474, 0.854], ["O", 0.4437, 0.2416, 0.8609], ["Pr", 0.6111, 0.0824, 0.2545], ["Pr", 0.0719, 0.0876, 0.3271], ["Pr", 0.1145, 0.1494, 0.0168], ["Pr", 0.4258, 0.0745, 0.0008], ["O", 0.4003, 0.2648, 0.6226], ["O", 0.8626, 0.7889, 0.7147], ["O", 0.5781, 0.4498, 0.2615], ["Pr", 0.2107, 0.6328, 0.9425], ["O", 0.0175, 0.0263, 0.1552], ["Pr", 0.3378, 0.3673, 0.9848], ["Pr", 0.3443, 0.2371, 0.2582], ["O", 0.6735, 0.3039, 0.6756], ["O", 0.1417, 0.2721, 0.2942], ["O", 0.2836, 0.1946, 0.0871], ["O", 0.5812, 0.6767, 0.0803], ["O", 0.0488, 0.5631, 0.8518], ["O", 0.1327, 0.3234, 0.5859], ["Pr", 0.2932, 0.4077, 0.5118], ["Pr", 0.8791, 0.6266, 0.332], ["O", 0.7763, 0.7488, 0.475], ["O", 0.4735, 0.4907, 0.556], ["O", 0.292, 0.0686, 0.3905], ["Pr", 0.1175, 0.8396, 0.1331], ["O", 0.6373, 0.5242, 0.7782], ["O", 0.861, 0.0403, 0.7197], ["O", 0.5795, 0.0198, 0.6433], ["Sc", 0.8659, 0.9384, 0.2138], ["Pr", 0.5042, 0.3946, 0.7343], ["Pr", 0.3685, 0.9012, 0.2926], ["O", 0.757, 0.4863, 0.9757], ["Sc", 0.83, 0.154, 0.0212], ["O", 0.9381, 0.7893, 0.2185], ["O", 0.9533, 0.318, 0.7256], ["O", 0.2832, 0.5208, 0.355], ["Pr", 0.1452, 0.4648, 0.2272], ["O", 0.2417, 0.9719, 0.0273], ["Pr", 0.3732, 0.6538, 0.6463], ["O", 0.507, 0.4702, 0.995], ["Pr", 0.2145, 0.9222, 0.8396], ["O", 0.5118, 0.9625, 0.3998], ["O", 0.3357, 0.412, 0.1698], ["O", 0.5957, 0.9863, 0.9055], ["O", 0.5223, 0.2173, 0.3873], ["Pr", 0.045, 0.1456, 0.6926], ["Pr", 0.9492, 0.4128, 0.5337], ["Pr", 0.5991, 0.7937, 0.4139], ["Pr", 0.1846, 0.6839, 0.4093], ["O", 0.9584, 0.5228, 0.1849], ["Pr", 0.4394, 0.5782, 0.1991], ["O", 0.2008, 0.2429, 0.8401], ["O", 0.7507, 0.1958, 0.1612], ["O", 0.728, 0.2309, 0.9194], ["O", 0.9545, 0.2685, 0.0043], ["Pr", 0.5159, 0.8722, 0.7739], ["O", 0.0387, 0.7889, 0.51], ["Pr", 0.1375, 0.4135, 0.7624], ["O", 0.0493, 0.0474, 0.8725]]}, "run_times": ["r²SCAN and HSE06 on the channel's crystal in our DFT code (4 atoms): 11 s on 16 vCPUs (Intel Xeon).", "melt, quench and vibrations of the glass with PET-MAD, 6 runs (95 atoms): 1,530 to 3,794 s each on 4 vCPUs (AMD EPYC).", "r²SCAN relaxation of the glass in our DFT code, 6 runs (95 atoms): 206 to 412 s each on 16 vCPUs (AMD EPYC).", "levels of the glass in our DFT code, once with HSE06 and twice with dielectric-dependent PBE0, 6 runs (95 atoms): 290 to 715 s each on 16 vCPUs (AMD EPYC, Intel Xeon).", "melt and quench of the insulator on the channel with PET-MAD, 10 runs (277 atoms): 721 to 3,593 s each on 16 vCPUs (AMD EPYC, Intel Xeon).", "r²SCAN relaxation of the stack in our DFT code, 10 runs (367 atoms): 725 to 1,431 s each on 16 vCPUs (Intel Xeon)."]}